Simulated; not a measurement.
{"formula": "KCuTiSe2S", "space_group": "P2_1/m", "property": "refractive index and optical absorption", "method": {"name": "r²SCAN by independent particles, moved to HSE06's gap, without excitons, local fields, phonons or spin–orbit coupling", "program": "dft", "known_error": "In our tests on 54 crystals with direct gaps over 1.2 eV, it missed the refractive index measured below the gap by 3% on average, while Abbe numbers were about a quarter too high, and absorption near the edge was often only half the measured."}, "notes": ["The onsets share the error of HSE06's gap. In our tests on nine compounds of Cu with an early transition metal, HSE06 was usually too wide, by 0.3 eV on average, and in two such oxides of Ag it was within 0.25.", "Coordinates of k are in the reciprocal axes of the conventional cell.", "The remaining notes are on the crystal's structure and ground state.", "r²SCAN puts Cu's and Ag's filled d levels too high, so such a compound's gap is typically 0.6 to 1.1 eV too narrow, and can close."], "caution": "Some of these results are doubtful; see the notes after them.", "structure": {"cell": {"a": 8.239, "b": 3.718, "c": 9.433, "beta": 112.86}, "sites": [["K", "2e", 0.2471, 0.25, 0.2358], ["Cu", "2e", 0.4195, 0.25, 0.8976], ["Ti", "2e", 0.8181, 0.25, 0.344], ["Se", "2e", 0.392, 0.25, 0.6373], ["Se", "2e", 0.7455, 0.25, 0.0587], ["S", "2e", 0.9713, 0.25, 0.6301]], "relaxed_in": "r²SCAN", "starting_structure": "a calculated one from the Open Quantum Materials Database"}, "values": {"refractive_index_at_long_wavelengths": 3.08, "electronic_permittivity": 9.48, "refractive_index_at_589_nm": 3.76, "refractive_index_at_589_nm_by_polarisation": {"at 30° from a": 2.9, "along b": 3.62, "at 53° from c": 4.64}, "birefringence_at_long_wavelengths": 0.788, "birefringence_at_589_nm": 1.739, "abbe_number": null, "onset_of_direct_absorption_at_1_per_μm_eV": 0.78, "onset_above_band_gap_eV": 0.17, "onset_of_direct_absorption_at_10_per_μm_eV": 1.64, "direct_absorption_at_589_nm_per_μm": 29, "efficiency_of_an_ideal_solar_cell_0.5_μm_thick_by_direct_absorption_percent": 16.1}, "ground_state": {"method": "r²SCAN", "program": "dft", "energy_above_hull_meV_per_atom": 3, "magnetic_order": "none"}, "notes_on_the_results": {"notes": ["Every transition is moved up by 0.54 eV, which makes the least direct gap 0.70 eV, as in HSE06. The band gap in HSE06 is 0.60 eV, and without phonons nothing is absorbed between the two.", "The transition across r²SCAN's least direct gap, at a point near k = (0.08, 0, −0.14), is forbidden or nearly so: its Kane energy 2|p|²/m is under 0.01 eV. The first transition at that point whose mean Kane energy is 1 eV or more lies 2.15 eV higher.", "Some polarisation reaches 1 per μm at 0.74 eV, and at 1.64 eV all of them do, a spread of 0.90 eV. The first polarisation lies along b and the last at 20° from a, 90° apart. In between, the strongest absorption falls back to 1.3 per μm, at 1.19 eV.", "Up to 8 eV, the mean ε₂, smoothed by 0.1 eV, has peaks of 1.5 at 0.9 eV, 9.9 at 2.3 eV, 7.6 at 4.2 eV and 6.2 at 5.6 eV.", "Light of 589 nm lies above the direct gap, so the index there is the real part of a complex one, which we haven't tested and which can change fast with the wavelength. The mean index doesn't rise from 656 nm to 486, where it is 3.52 and 2.77, so it has no Abbe number.", "Sunlight (AM1.5G) offers 62.1 mA/cm² above the band gap of 0.60 eV, of which a film 500 nm thick on a mirror, with no reflection at its front, absorbs 52.9 by direct transitions. With only the radiative loss of a perfect absorber with that gap, a film's efficiency would be 16.1%. That is as uncertain as the absorption near the edge.", "The shift exceeds the gap that it corrects, so the strength of the absorption near the edge is uncertain."]}, "run_times": {"this_property": ["HSE06 single point with band energies, 2 runs (12 atoms, 70 k-points): 43 s (bands at 3 k-points) and 53 s (bands at 13 k-points) on 16 vCPUs (Intel Xeon).", "HSE06 single point (12 atoms, 70 k-points): 38 s on 16 vCPUs (Intel Xeon).", "r²SCAN single point with independent-particle optics (12 atoms, 240 k-points, 120-point k-mesh for the optics, 139 bands, k·p interpolation between the k-points): 57 s on 16 vCPUs (Intel Xeon).", "r²SCAN single point with independent-particle optics (12 atoms, 240 k-points, 1 k-point for the optics, 26 empty bands): 26 s on 16 vCPUs (Intel Xeon).", "Together these used 58 vCPU-minutes."]}}